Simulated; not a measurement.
{"formula": "ScAlO3", "space_group": "Pnma", "property": "relaxed structure and ground state", "method": {"name": "r²SCAN+D4", "program": "dft", "in_general": "The crystal is relaxed with density functional theory in a plane-wave PAW code, using r²SCAN+D4, with spin. That is r²SCAN, a meta-GGA functional, with the D4 correction for dispersion forces. DFT starts from a learned potential's guess (PET-MAD or PET-OMat) where that lies near the starting structure, and from the starting structure too where the guess goes far. A few collinear magnetic orders are tried wherever a moment survives, and the relaxation keeps the starting symmetry unless such an order lowers it. All this is at 0 K, for perfectly ordered crystals, without zero-point energy, spin–orbit coupling or a Hubbard U. D4 adds an attraction between pairs of atoms, whose strength goes by their elements, their numbers of neighbours and their estimated charges, and a term for triples. For many elements the pairs' strength can change abruptly with the number of neighbours, which put steps of up to 40 meV per atom in the energies of their measured crystals as we scaled the cells. Such steps turned up with Be, Na, Mg, K, Ca, Cr, Mn, Fe, Co, Ni, Rb, Sr, Tc, Ru, Pd, In, Sn, Cs, Ba, Eu, Re, Os, Tl and Pb, though seldom with some of them. Smaller ones, of up to about 7 meV per atom, also turned up with some of the other elements, most often Mo and W."}, "structure": {"cell": {"a": 5.212, "b": 7.188, "c": 4.916}, "sites": [["Sc", "4c", 0.0698, 0.25, 0.4784], ["Al", "4a", 0, 0, 0], ["O", "4c", 0.4557, 0.25, 0.6206], ["O", "8d", 0.1945, 0.5615, 0.6911]], "relaxed_in": "r²SCAN+D4", "starting_structure": "a measured one from the Crystallography Open Database", "before_relaxation": {"space_group": "Pnma", "cell": {"a": 5.231, "b": 7.2, "c": 4.936}, "sites": [["Sc", "4c", 0.0701, 0.25, 0.4794], ["Al", "4a", 0, 0, 0], ["O", "4c", 0.455, 0.25, 0.6201], ["O", "8d", 0.1941, 0.5611, 0.6909]]}}, "values": {"volume_Å3_per_atom": 9.21, "density_g_per_cm3": 4.33, "formation_energy_eV_per_atom": -3.634, "band_gap_eV": 5.21, "least_direct_gap_eV": 5.39, "magnetic_order": "none"}, "measured": ["Measured at 293 K: a = 5.231 Å, b = 7.200 Å and c = 4.936 Å (Yamanaka et al., Journal of Mineralogical and Petrological Sciences 95, 182, 2000; COD 1544886). The relaxed volume is 0.9% smaller. In the measured cell, the relaxed fractional coordinates put every atom within 0.01 Å of its measured place."], "notes_on_the_results": {"notes": ["Relaxed ScAlO₃: space group Pnma, 20 atoms in the primitive cell, 9.21 Å³ per atom, 4.33 g/cm³", "Neighbours: Sc has 8 O at 2.06 to 2.55 Å [1 more O at 3.00 Å]. Al has 6 O (2 at 1.88, 2 at 1.90 and 2 at 1.91 Å) [AlO₆ octahedron]. O1 has 2 Al at 1.91 Å and 2 Sc at 2.06 and 2.13 Å. O2 has 2 Al at 1.88 and 1.90 Å (143° apart) and 3 Sc (1 at 2.10, 1 at 2.31 and 1 at 2.55 Å). The shortest Sc–Al distance is 2.88 Å, Sc–Sc 3.44 Å and Al–Al 3.58 Å.", "Formation energy: −3.634 eV per atom, from hcp Sc (space group P6_3/mmc, ferromagnetic in r²SCAN+D4, unlike the real metal; the moments lower it by about 40 meV per atom), fcc Al (space group Fm-3m) and O₂ molecules.", "Magnetism: no moments survive from a start with parallel spins.", "Band gap (r²SCAN+D4): 5.21 eV, indirect, from Γ to a point near k = (0, 0, 0.43). The least direct gap is 5.39 eV, at Γ. Here k is in the reciprocal axes of the conventional cell."]}, "run_times": {"this_calculation": ["r²SCAN+D4 single point, 2 runs (20 atoms): 12 s (216 k-points) and 25 s (72 k-points, spin-polarised) on 4 vCPUs (AMD EPYC).", "r²SCAN+D4 relaxation (20 atoms, 72 k-points, 6 steps): 10 s on 16 vCPUs (AMD EPYC).", "r²SCAN+D4 single point with band energies (20 atoms, 72 k-points, bands at 90 k-points): 5 s on 16 vCPUs (AMD EPYC).", "r²SCAN+D4 single point with band energies (20 atoms, 72 k-points, bands at 30 k-points): 10 s on 4 vCPUs (AMD EPYC).", "Together these used 7.1 vCPU-minutes."]}}